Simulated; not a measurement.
{"formula": "Sm2Fe12P7", "space_group": "P-6", "property": "orbital make-up of the electronic states", "method": {"name": "r²SCAN, with Löwdin's projections of the states", "program": "our DFT code", "known_error": "In our tests on 61 crystals, our DFT code and VASP agreed within 0.05 eV on a centre and 1 point on a share nine times in ten, but another choice of orbitals often changes a share by 10 to 60% of itself, and typically moves a centre by 0.1 eV, or by 0.3 for an early metal's d and 0.7 for a metal's p."}, "notes": ["Our DFT code projects the states on free atoms' orbitals, made orthogonal by Löwdin's method, and our own script averages over energy, so counts and shares are approximate.", "A shell's centre is the mean energy of the middle 80% of its filled states, over all its element's atoms, and its marks are the means around their 10% and 90% points. Its count includes its share of the bonds, so a formally empty shell has one too.", "Energies are from the Fermi level, and states are counted down to −12 eV, or −17 for Sm 5d and P 3p. A shell may have gaps between its marks, so its centre is a mean and needn't be a level. Weight in a distant band can pull a mark far out, and the centre too.", "Densities of states are of both spins, and are converged to about 5%, except beside narrow peaks and in dips. Those at the Fermi level are averaged over about 0.1 eV, so beside a steep edge they take in its tail.", "The rest of the states lies in shells that aren't named, such as most elements' outer s, or in no orbital, as between the atoms. Most metals' empty p shells aren't projected on, so their neighbours' counts and shares take in part of that weight.", "The d shell of Sm is wide enough to take in part of the neighbours' states, so its weight in the filled states and at the Fermi level can be too high.", "The remaining notes are on the crystal's structure and ground state.", "Sm is calculated as trivalent, with its 4f electrons held in the core, so their moment and levels are left out. Its PAW file is pslibrary's, regenerated with an added f projector that was set by agreement with VASP.", "r²SCAN puts the magnetic metals Cr, Fe and Co too low in energy beside many of their compounds, so one that has been made can seem unstable, most of all where that element is among its competing phases.", "r²SCAN can give a metal moments that are too large, or that the real one lacks, and can choose the wrong order."], "caution": "The crystal's structure or ground state is in some doubt; see the notes after the results.", "structure": {"cell": {"a": 9.334, "c": 3.6}, "sites": [["Sm", "1a", 0, 0, 0], ["Sm", "1d", "1/3", "2/3", 0.5], ["Fe", "3j", 0.0945, 0.3789, 0], ["Fe", "3j", 0.3967, 0.2211, 0], ["Fe", "3k", 0.0618, 0.7704, 0.5], ["Fe", "3k", 0.5439, 0.1147, 0.5], ["P", "1e", "2/3", "1/3", 0], ["P", "3j", 0.0712, 0.6183, 0], ["P", "3k", 0.2671, 0.0597, 0.5]], "relaxed_in": "r²SCAN", "starting_structure": "a calculated one from the Materials Project"}, "values": {"filled_shells": {"Sm 5d": {"electrons_per_atom": 2.6, "centre_eV": -3.43, "lower_mark_eV": null, "upper_mark_eV": -0.7}, "Fe 3d": {"electrons_per_atom": 6.8, "centre_eV": -2.75, "lower_mark_eV": -5.2, "upper_mark_eV": -0.7}, "P 3p": {"electrons_per_atom": 3.8, "centre_eV": -5.19, "lower_mark_eV": -7.1, "upper_mark_eV": -2.1}}, "states_at_the_fermi_level_per_eV_per_atom": 0.52, "mean_states_per_eV_per_atom_in_ranges_from_the_fermi_level": {"−1.5 to 0 eV": 0.74, "−0.3 to 0 eV": 0.51, "0 to 0.3 eV": 0.57, "0 to 1.5 eV": 0.79}, "shares_at_the_fermi_level_percent": {"Fe 3d": 79, "P 3p": 9, "Sm 5d": 6, "the rest": 7}, "states_at_the_fermi_level_per_eV_per_atom_of_its_element": {"Sm 5d": 0.33, "Fe 3d": 0.71, "P 3p": 0.13}}, "ground_state": {"method": "r²SCAN", "program": "our DFT code", "energy_above_hull_meV_per_atom": 51, "magnetic_order_without_4f_moments": "antiferromagnetic", "kind_of_order_is_decided_in_this_method": false}, "notes_on_the_results": {"notes": ["Part of Sm 5d lies far down, among the s bands, which pull its lower mark down to −9.6 eV, so that isn't given as a value.", "Within 1.5 eV of the Fermi level the density of states, per eV and atom and averaged over about 0.1 eV, is highest (0.96) at +0.75 eV. Within 1.5 eV of the Fermi level it is lowest (0.48) at −0.10 eV.", "The remaining notes are on the crystal's structure and ground state.", "The magnetic order is undecided, since the lowest states are too close to rank with confidence.", "A non-collinear magnetic order, of which none was calculated, is likely to be lower.", "In its magnetic order, a distortion strains the crystal by up to 0.3% and shifts atoms by up to 0.07 Å, which is averaged out in the structure that is given."]}, "run_times": {"this_property": ["Our DFT code, r²SCAN single point with density of states (42 atoms, 120 k-points, 504-point k-mesh for the density of states, spin-polarised): 20 min on 16 vCPUs (AMD EPYC)."]}}